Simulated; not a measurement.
{"formula": "Sr3GeO5", "space_group": "I4cm", "property": "electronic permittivity and Born charges", "method": {"name": "HSE06 perturbation theory, with the ions held, on the structure from r²SCAN", "program": "dft", "known_error": "In our tests of HSE06 on 19 crystals without moments, the electronic permittivity was typically 2% from the measured one, and at worst 35% too low."}, "notes": ["The indices and the reflectance, at normal incidence, hold well below the gap and above the vibrations, and the polarisability is by Clausius and Mossotti's relation. A single permittivity is a mean over directions, and the single index and the reflectance follow from the mean electronic permittivity. The principal indices are listed lowest first, and the birefringence is their spread.", "Tensors have x along a and y in the plane of a and b, and a Born tensor is that of the atom at its site's listed position, with a row for each direction of the field. An element's sites are numbered in the structure's order.", "The structure's stability wasn't tested in HSE06.", "The remaining notes are on the crystal's structure and ground state.", "The gap in r²SCAN is typically 20 to 30% too narrow, by our tests."], "caution": "The crystal's structure or ground state is in some doubt; see the notes after the results.", "values": {"electronic_permittivity": 3.29, "refractive_index": 1.81, "principal_refractive_indices": [1.809, 1.809, 1.827], "birefringence": 0.018, "reflectance_below_the_gap": 0.084, "electronic_polarisability_Å3_per_formula_unit": 13.8, "electronic_permittivity_tensor": [[3.27, 0, 0], [0, 3.27, 0], [0, 0, 3.34]], "born_charges_e": [{"site": "Sr1", "mean": 2.5, "tensor": [[2.46, -0.01, 0], [0.01, 2.46, 0], [0, 0, 2.56]]}, {"site": "Sr2", "mean": 2.5, "tensor": [[2.54, -0.03, 0], [-0.03, 2.54, 0], [0, 0, 2.43]]}, {"site": "Ge", "mean": 2.95, "tensor": [[2.79, -0.02, 0], [-0.02, 2.79, 0], [0, 0, 3.27]]}, {"site": "O1", "mean": -2.38, "tensor": [[-2.45, 0.19, 0], [-0.19, -2.45, 0], [0, 0, -2.23]]}, {"site": "O2", "mean": -2.02, "tensor": [[-1.99, -0.22, -0.31], [-0.22, -1.99, -0.31], [-0.32, -0.32, -2.08]]}, {"site": "O3", "mean": -2.02, "tensor": [[-1.96, -0.25, 0.31], [-0.25, -1.96, 0.31], [0.32, 0.32, -2.15]]}]}, "structure": {"cell": {"a": 6.878, "c": 11.27}, "sites": [["Sr", "4a", 0, 0, 0], ["Sr", "8c", 0.1804, 0.6804, 0.2411], ["Ge", "4b", 0.5, 0, 0.4899], ["O", "4a", 0, 0, 0.2303], ["O", "8c", 0.1406, 0.6406, 0.5869], ["O", "8c", 0.1407, 0.6407, 0.8928]], "relaxed_in": "r²SCAN", "starting_structure": "a calculated one from the Materials Project"}, "ground_state": {"method": "r²SCAN", "program": "dft", "energy_above_hull_meV_per_atom": 24, "magnetic_order": "none"}, "notes_on_the_results": {"notes": ["The remaining notes are on the crystal's structure and ground state.", "Another structure of this formula, one from the Materials Project in space group P4/ncc, lies 18 meV per atom below the crystal."]}, "run_times": {"this_property": ["HSE06 single point (18 atoms, 16 k-points): 15 s on 16 vCPUs (AMD EPYC).", "HSE06 DFPT permittivity and Born charges with their ground state (18 atoms, 16 k-points, further k-points of its own for the field's response): 1.9 min on 16 vCPUs (AMD EPYC).", "Together these used 35 vCPU-minutes."]}}